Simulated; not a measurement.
{"formula": "Ti2VMo6", "space_group": "C2/m", "property": "Bader charges", "method": {"name": "r²SCAN, with Bader's analysis of the density", "program": "our DFT code", "known_error": "In our tests on over 100 crystals, our DFT code's and VASP's mean charges of an element differed by 0.01 e in the median, and by about 0.3 e at most, in perchlorates, where our DFT code's match a calculation with all the electrons."}, "notes": ["Sites are numbered by element in the order of the structure's list, and are given only where an element's atoms differ by 0.05 e or more.", "A Bader charge is not an oxidation state: in a salt it's usually smaller, and in an alloy it also counts how the atoms share the space.", "Our own script averages the atoms' charges, and gives any maximum of the density on a bond between two like atoms of a non-metal or metalloid to those atoms.", "Electrons between the atoms, as in an electride, count as an atom's unless the density has a maximum there."], "caution": "The crystal's structure or ground state is in some doubt; see the notes after the results.", "structure": {"cell": {"a": 12.954, "b": 4.377, "c": 5.221, "beta": 110.77}, "sites": [["Ti", "4i", 0.1128, 0, 0.563], ["V", "2a", 0, 0, 0], ["Mo", "4i", 0.2228, 0, 0.1225], ["Mo", "4i", 0.3351, 0, 0.6737], ["Mo", "4i", 0.4473, 0, 0.2227]], "relaxed_in": "r²SCAN", "starting_structure": "a calculated one from the Alexandria database"}, "values": {"mean_charges_e": {"Ti": 1.12, "V": 0.54, "Mo": -0.46}, "charges_of_unlike_sites_e": {"Mo1": -0.38, "Mo2": -0.41, "Mo3": -0.61}, "mean_basin_volumes_Å3": {"Ti": 10.3, "V": 12.0, "Mo": 17.6}}, "ground_state": {"method": "r²SCAN", "program": "our DFT code", "energy_above_hull_meV_per_atom": 28, "magnetic_order": "ferromagnetic", "kind_of_order_is_decided_in_this_method": false}, "notes_on_the_results": {"notes": ["The remaining notes are on the crystal's structure and ground state.", "The magnetic order is undecided, since the lowest states are too close to rank with confidence. DFT often gives a metal weak moments that the real one lacks, so this one's may not be real."]}, "run_times": {"this_property": ["Our DFT code, r²SCAN single point with Bader charges (9 atoms, 720 k-points, spin-polarised): 71 s on 16 vCPUs (AMD EPYC)."]}}